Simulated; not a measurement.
{"formula": "CdCoSnO4", "space_group": "Imma", "property": "magnetic ordering temperature, exchange couplings and magnons", "method": {"name": "r²SCAN+U (U = 2.3 eV on Co) fit to collinear orders' energies, with a classical Monte Carlo", "program": "The DFT code and UppASD 6.0.2", "known_error": "On oxides and fluorides with a U it was mostly too low, and came within a quarter of the measured ordering temperature for 7 of 9 in our first test but only 1 of 11 in a second, where it gave 0.1 to 2 times the measured one, and it was far too high for a ferromagnetic iodide."}, "notes": ["The couplings are from the energies of collinear orders, with the relaxed crystal held. 15 runs were made, in cells of up to 28 atoms. The k-meshes have 64 to 125 points.", "The Curie–Weiss temperature is much rougher than an ordering temperature, and can have the wrong sign where couplings compete.", "A coupling's neighbours are the number of such pairs that an atom of its first site has, on average.", "With the same couplings, quantum spins S would have mean-field and Curie–Weiss temperatures (S + 1)/S times as large as these classical ones.", "With a U the couplings and magnons may still be too strong. Classical spins order too low, which can hide that in the temperature.", "The values leave out spin–orbit coupling.", "The remaining notes are on the crystal's structure and ground state.", "In our tests on oxides, the gap in r²SCAN with a U missed measured ones by 0.5 eV on average, and was about as often too wide as too narrow.", "r²SCAN+U can choose the wrong magnetic order, or give one to a crystal that really has none."], "caution": "Some of these results are doubtful; see the notes after them.", "values": {"neel_temperature_K": 6.0, "mean_field_temperature_K": 12, "curie_weiss_temperature_K": -28, "model_keeps_the_order": true, "magnon_bandwidth_meV": 3.4, "fastest_magnon_speed_km_per_s": 2.0, "mean_spins_with_what_they_induce_μB": {"Co": 3.0}, "chief_couplings": [{"pair": "Co–Co", "distance_Å": 3.1, "neighbours": 2, "spins": "opposed", "J_meV": -0.81}, {"pair": "Co–Co", "distance_Å": 5.54, "neighbours": 4, "spins": "parallel", "J_meV": -0.02}, {"pair": "Co–Co", "distance_Å": 6.21, "neighbours": 2, "spins": "parallel", "J_meV": -0.68}, {"pair": "Co–Co", "distance_Å": 6.35, "neighbours": 4, "spins": "opposed", "J_meV": -0.73}, {"pair": "Co–Co", "distance_Å": 6.35, "neighbours": 4, "spins": "opposed", "J_meV": -0.17}, {"pair": "Co–Co", "distance_Å": 6.37, "neighbours": 2, "spins": "parallel", "J_meV": -0.32}, {"pair": "Co–Co", "distance_Å": 7.09, "neighbours": 4, "spins": "opposed", "J_meV": -0.01}]}, "structure": {"cell": {"a": 6.206, "b": 6.37, "c": 9.064}, "sites": [["Cd", "4e", 0, 0.25, 0.6405], ["Co", "4c", 0.25, 0.25, 0.25], ["Sn", "4a", 0, 0, 0], ["O", "8h", 0, 0.0301, 0.2243], ["O", "8i", 0.2206, 0.25, 0.0069]], "relaxed_in": "r²SCAN+U (U = 2.3 eV on Co)", "starting_structure": "a calculated one from the Alexandria database"}, "ground_state": {"method": "r²SCAN+U", "program": "dft", "energy_above_hull_meV_per_atom": 0, "magnetic_order": "antiferromagnetic"}, "notes_on_the_results": {"notes": ["They are fitted to E = −Σ J e·e over pairs of unit vectors, so a positive J favours parallel spins. There are 7 couplings, out to 7.1 Å, which take in those of longer bonds. The fit misses the energies by 0.01 meV per spin, where those energies span 5.2 meV per spin.", "All of one atom's couplings add up to: Co +3.17 meV. In such a sum each counts as positive where it favours this order. In the model, parallel spins lie 5.2 meV per spin above this order, with the structure held.", "This order isn't quite stable in the model, but cooling it in UppASD finds nothing that is lower by a thousandth of its energy.", "In one direction its order has next to no stiffness, since its layers or chains are hardly coupled or since couplings cancel, and a lone layer or chain of such spins never quite orders. So the Monte Carlo's figure is only an estimate: the temperature at which the order spreads across the finite sample that was simulated, or across one of its layers. Whether and where the real crystal orders would depend on its anisotropy and on quantum fluctuations, which are left out. Couplings that oppose this order cancel 40% of those that favour it. The Monte Carlo's figure is sensitive to errors in that share.", "The magnons are from linear spin-wave theory without anisotropy. The long waves' speed in the slowest direction couldn't be settled."]}, "run_times": {"this_property": ["r²SCAN+U single point, 14 runs (spin-polarised): from 9 s (28 atoms, 72 k-points) to 58 s (28 atoms, 64 k-points) on 16 vCPUs, summing to 5.4 min.", "r²SCAN+U single point (14 atoms, 5×5×5 k-mesh, spin-polarised): 35 s on 4 vCPUs (Intel Xeon).", "UppASD, classical Heisenberg Monte Carlo temperature scan with the model's ground state and spin waves (4 spins and 44 couplings per cell, supercells of some thousands of spins): 27 s on 16 vCPUs (Intel Xeon).", "Together these used 96 vCPU-minutes."]}}